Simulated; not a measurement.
{"material": "amorphous La₂Sr₂O₅ on monolayer MoS₂", "family": "amorphous insulators on monolayer channels", "design": {"channel": "MoS2", "host": "La", "guest": "Sr", "share": 0.5, "nitrogen": 0}, "what": "one periodic stack of partly crystallised La₂Sr₂O₅ and monolayer MoS₂, with two interfaces", "formula": "La24Mo12Sr24H8O64S24", "method": "A stack is periodic, with one perfect trigonal prismatic sheet of 12 formula units between the two faces of a film of the insulator. The film was melted and quenched alone by the learned potential PET-MAD, with every mass set to 25 u, and four hydrogens on each face, which extra anions balance (two H₂O in an oxide). Restraints kept it within 21 Å, the anions apart, and each hydrogen on an anion near its face. That potential, with D3's dispersion, laid the sheet on the film and set the stack's height. Then r²SCAN+rVV10 relaxed its atoms for up to about eight steps at Γ, and r²SCAN at one other k-point lined up the sheet and the film's middle by the potentials at their atoms. The insulator's edges are medians over 6 cells of the glass alone, which PET-MAD quenched and r²SCAN relaxed. They are from PBE0 with 1/ε∞ of exact exchange, in one snapshot of PET-MAD's zero-point and 300 K vibrations. The sheet is cut from the 2H crystal, as r²SCAN+rVV10 relaxes that. Its edges are the free sheet's in HSE06, each moved as spin–orbit coupling moves r²SCAN's. The code is our DFT code, but for the crystal, the spin–orbit shifts and the glass's ε∞, which are VASP's.", "check_against_measurements": {"summary": "This method failed its check, against 20 barriers for holes by photoemission on MoS₂ and WS₂ of one or more layers. A change of insulator was 1.31 eV off (root mean square), where 0.5 was allowed and predicting no change gives 1.28. The values were 1.0 eV off, and the worst, one each of TiO₂ and ZnO, 2.5 eV. Three changes of channel on silica were 0.95 eV off, against 0.57. Six conduction edges by internal photoemission were from 0.4 eV too low to 1.4 eV too high. These figures are from before hydrogen was tethered to the anions in the melt. The channel's gap, which the barrier for electrons subtracts, is unchecked, as are the density, the permittivity and the bonds.", "properties": {}}, "caveats": ["The barriers rest on the dipoles of the film's faces, which the potential and the assumed amount of hydrogen set, and the standard errors leave that out. The potential feels no long-range field, and nothing keeps a film unpolarised. So a stack's barriers are for the film's middle, between faces whose own can differ by 2 eV. An insulator that is grown on a sheet may meet it quite differently, and its screening of the sheet's gap isn't included.", "A stack has a gap if r²SCAN gives it over 0.3 eV at its one k-point. The others are averaged in, and the mean is unsound if they are the majority.", "By our own rule, a cell is partly crystallised if its cations' strongest Bragg peak is over half a perfect crystal's. Glassy ones have 0.15 to 0.4 of it, and some lie between.", "The hybrid's gaps of these glasses can miss those of real films by about 2 eV either way. Silica's is 9.9 eV against a measured 8.9 (Afanas'ev and Stesmans, 2000).", "The quick quench leaves defects in some films, such as molecules of water, or silicon with under four anions."], "this_stack": {"electron_barrier_ev": null, "hole_barrier_ev": null, "r2scan_gap_at_one_k_point_ev": 0.11}, "mean_of_all_stacks": {"electron_barrier_ev": null, "hole_barrier_ev": null, "percent_with_a_gap": 12.5}, "partly_crystallised": true, "strongest_bragg_peak_of_the_cations": 0.538, "closest_pair_across_without_hydrogen": {"atoms": "S–O", "angstrom": 2.97}, "hydrogens_on_no_anion": 0, "oxygens_with_two_or_more_hydrogens": 0, "quench_ps": 15.3, "structure_from_learned_potential": {"lattice_angstrom": [[11.0, 0.0, 0.0], [-5.5, 9.526, 0.0], [0.0, 0.0, 26.544]], "sites_fractional": [["Mo", 0.1389, 0.6441, 0.055], ["S", 0.8055, 0.3114, 0.9976], ["S", 0.8062, 0.3095, 0.1146], ["Mo", 0.307, 0.9792, 0.0543], ["S", 0.9713, 0.6417, 0.9964], ["S", 0.9741, 0.6462, 0.1142], ["Mo", 0.1391, 0.1434, 0.0543], ["S", 0.8046, 0.808, 0.9964], ["S", 0.806, 0.8116, 0.1122], ["Mo", 0.3068, 0.4769, 0.0554], ["S", 0.9736, 0.1451, 0.9957], ["S", 0.9728, 0.1425, 0.1133], ["Mo", 0.473, 0.8109, 0.055], ["S", 0.1391, 0.476, 0.9971], ["S", 0.139, 0.4768, 0.1134], ["Mo", 0.4733, 0.3096, 0.0555], ["S", 0.1399, 0.978, 0.9952], ["S", 0.1402, 0.9779, 0.1126], ["Mo", 0.6398, 0.6419, 0.0563], ["S", 0.3078, 0.3112, 0.9964], ["S", 0.3048, 0.3092, 0.1131], ["Mo", 0.8074, 0.9782, 0.0541], ["S", 0.4767, 0.6433, 0.9981], ["S", 0.4729, 0.645, 0.1144], ["Mo", 0.6395, 0.1448, 0.0555], ["S", 0.3058, 0.8115, 0.9962], ["S", 0.3066, 0.8135, 0.113], ["Mo", 0.8063, 0.4767, 0.0565], ["S", 0.4744, 0.1452, 0.9962], ["S", 0.4728, 0.1433, 0.1141], ["Mo", 0.9734, 0.8104, 0.0543], ["S", 0.64, 0.4756, 0.9987], ["S", 0.6392, 0.4758, 0.1151], ["Mo", 0.9718, 0.3091, 0.0553], ["S", 0.6392, 0.9772, 0.9964], ["S", 0.6409, 0.9782, 0.1124], ["Sr", 0.4737, 0.4832, 0.4765], ["O", 0.9788, 0.5951, 0.2807], ["O", 0.1803, 0.2612, 0.2656], ["La", 0.9092, 0.3194, 0.6675], ["La", 0.1392, 0.8201, 0.2367], ["O", 0.4738, 0.2448, 0.3125], ["O", 0.3841, 0.5139, 0.5532], ["O", 0.2983, 0.8416, 0.3102], ["O", 0.0323, 0.8771, 0.3066], ["O", 0.7235, 0.2164, 0.4815], ["O", 0.7141, 0.5423, 0.5225], ["Sr", 0.4968, 0.4683, 0.352], ["O", 0.2466, 0.6519, 0.2211], ["La", 0.4225, 0.7865, 0.3828], ["Sr", 0.9317, 0.9756, 0.649], ["O", 0.847, 0.9447, 0.8801], ["La", 0.2938, 0.7929, 0.844], ["La", 0.9131, 0.7504, 0.8528], ["La", 0.1573, 0.4336, 0.4107], ["O", 0.5473, 0.2031, 0.8494], ["O", 0.377, 0.1876, 0.7608], ["Sr", 0.5776, 0.5883, 0.6156], ["O", 0.9424, 0.8743, 0.2167], ["Sr", 0.855, 0.6605, 0.7142], ["La", 0.8213, 0.4973, 0.4467], ["Sr", 0.5838, 0.7232, 0.875], ["La", 0.5992, 0.2936, 0.5429], ["La", 0.3728, 0.2864, 0.2323], ["O", 0.4162, 0.6834, 0.665], ["O", 0.6807, 0.8018, 0.3143], ["Sr", 0.1884, 0.1163, 0.3362], ["Sr", 0.1941, 0.4202, 0.8613], ["O", 0.9709, 0.0779, 0.3737], ["O", 0.9978, 0.9191, 0.7309], ["O", 0.9357, 0.392, 0.3826], ["Sr", 0.7836, 0.6736, 0.271], ["O", 0.8397, 0.7358, 0.6206], ["Sr", 0.5585, 0.7062, 0.7444], ["O", 0.5311, 0.5081, 0.2561], ["O", 0.5394, 0.9106, 0.8453], ["Sr", 0.2366, 0.2756, 0.5746], ["La", 0.2833, 0.6181, 0.5902], ["O", 0.2096, 0.9811, 0.4102], ["La", 0.0557, 0.7307, 0.358], ["O", 0.6071, 0.8152, 0.5718], ["La", 0.098, 0.0909, 0.4574], ["La", 0.922, 0.2832, 0.538], ["O", 0.4098, 0.9119, 0.4593], ["O", 0.8366, 0.1173, 0.6098], ["O", 0.4706, 0.3246, 0.603], ["O", 0.1455, 0.1967, 0.8188], ["O", 0.548, 0.714, 0.4348], ["La", 0.9442, 0.6118, 0.5885], ["O", 0.4279, 0.0271, 0.6658], ["O", 0.7962, 0.3713, 0.5977], ["La", 0.6033, 0.9413, 0.5035], ["La", 0.3076, 0.1443, 0.8474], ["O", 0.9942, 0.5283, 0.51], ["Sr", 0.1067, 0.4466, 0.2761], ["O", 0.2849, 0.3114, 0.4057], ["Sr", 0.5448, 0.2897, 0.6817], ["O", 0.1665, 0.5814, 0.8108], ["La", 0.2992, 0.0172, 0.584], ["O", 0.8474, 0.2394, 0.2726], ["La", 0.8955, 0.0208, 0.7863], ["La", 0.5922, 0.9532, 0.637], ["Sr", 0.7713, 0.3853, 0.3201], ["O", 0.755, 0.7747, 0.8022], ["O", 0.2027, 0.7761, 0.5697], ["O", 0.3386, 0.6425, 0.9019], ["O", 0.1012, 0.3981, 0.602], ["O", 0.4229, 0.5079, 0.8101], ["O", 0.1012, 0.2925, 0.4885], ["O", 0.5282, 0.046, 0.5654], ["O", 0.9325, 0.3442, 0.8855], ["O", 0.572, 0.0491, 0.3673], ["Sr", 0.2759, 0.3414, 0.7445], ["Sr", 0.7889, 0.8144, 0.3941], ["O", 0.8309, 0.9917, 0.4743], ["O", 0.3204, 0.0465, 0.2325], ["O", 0.5957, 0.5239, 0.7094], ["O", 0.7961, 0.1497, 0.8107], ["Sr", 0.4761, 0.6968, 0.2589], ["O", 0.1637, 0.916, 0.8485], ["La", 0.2305, 0.9795, 0.7186], ["O", 0.0845, 0.9507, 0.5295], ["Sr", 0.8057, 0.1428, 0.404], ["O", 0.8698, 0.5865, 0.7985], ["O", 0.3637, 0.1811, 0.5059], ["O", 0.3263, 0.8584, 0.7602], ["Sr", 0.8263, 0.8037, 0.5265], ["O", 0.5881, 0.3742, 0.4275], ["O", 0.073, 0.3597, 0.7276], ["La", 0.4481, 0.1347, 0.424], ["O", 0.7169, 0.9592, 0.7139], ["O", 0.7865, 0.5914, 0.3587], ["O", 0.187, 0.0837, 0.6439], ["O", 0.6916, 0.5721, 0.8868], ["La", 0.6904, 0.1256, 0.8829], ["O", 0.945, 0.7437, 0.445], ["Sr", 0.6103, 0.44, 0.8034], ["Sr", 0.2093, 0.6263, 0.7212], ["O", 0.3138, 0.5592, 0.3397], ["O", 0.7377, 0.2992, 0.7247], ["Sr", 0.8786, 0.0194, 0.2778], ["O", 0.6213, 0.955, 0.2346], ["O", 0.0142, 0.5912, 0.6697], ["Sr", 0.5782, 0.0634, 0.7626], ["La", 0.4894, 0.0462, 0.2846], ["La", 0.1647, 0.7964, 0.4807], ["Sr", 0.9231, 0.4002, 0.7937], ["O", 0.1929, 0.665, 0.4156], ["H", 0.8092, 0.2123, 0.2392], ["H", 0.9239, 0.8809, 0.1818], ["H", 0.2371, 0.6261, 0.1861], ["H", 0.622, 0.9695, 0.1987], ["H", 0.9464, 0.4047, 0.9137], ["H", 0.6755, 0.5169, 0.9167], ["H", 0.3277, 0.6566, 0.9368], ["H", 0.9041, 0.0034, 0.9073]]}, "structure_after_r2scan": {"lattice_angstrom": [[11.0, 0.0, 0.0], [-5.5, 9.526, 0.0], [0.0, 0.0, 26.544]], "sites_fractional": [["Mo", 0.1183, 0.6118, 0.0546], ["S", 0.786, 0.2798, 0.9967], ["S", 0.784, 0.2765, 0.1139], ["Mo", 0.2858, 0.9472, 0.0538], ["S", 0.9511, 0.6108, 0.9959], ["S", 0.9531, 0.6132, 0.1139], ["Mo", 0.1178, 0.1112, 0.0549], ["S", 0.7848, 0.7766, 0.9954], ["S", 0.7842, 0.778, 0.1125], ["Mo", 0.2856, 0.4455, 0.0549], ["S", 0.9528, 0.1129, 0.9957], ["S", 0.9504, 0.11, 0.1137], ["Mo", 0.4512, 0.7774, 0.0539], ["S", 0.118, 0.4438, 0.9963], ["S", 0.1183, 0.445, 0.1137], ["Mo", 0.4523, 0.2774, 0.0548], ["S", 0.1178, 0.9461, 0.9953], ["S", 0.1198, 0.9452, 0.1132], ["Mo", 0.6185, 0.6106, 0.055], ["S", 0.2853, 0.2782, 0.996], ["S", 0.2851, 0.278, 0.1135], ["Mo", 0.7859, 0.9449, 0.0537], ["S", 0.454, 0.6101, 0.9962], ["S", 0.4521, 0.6127, 0.1138], ["Mo", 0.6178, 0.1119, 0.054], ["S", 0.284, 0.7795, 0.9956], ["S", 0.2862, 0.7814, 0.1124], ["Mo", 0.7853, 0.4448, 0.0556], ["S", 0.4521, 0.1129, 0.9947], ["S", 0.4523, 0.1109, 0.1133], ["Mo", 0.9523, 0.7787, 0.0544], ["S", 0.6192, 0.4439, 0.9968], ["S", 0.6179, 0.444, 0.1143], ["Mo", 0.9516, 0.2776, 0.0551], ["S", 0.6183, 0.9442, 0.9949], ["S", 0.6182, 0.9444, 0.1116], ["Sr", 0.4886, 0.4894, 0.4793], ["O", 0.0039, 0.6165, 0.2796], ["O", 0.2014, 0.276, 0.2654], ["La", 0.8945, 0.323, 0.6674], ["La", 0.1676, 0.8361, 0.2363], ["O", 0.4885, 0.2554, 0.3146], ["O", 0.3845, 0.5195, 0.552], ["O", 0.3332, 0.8575, 0.3048], ["O", 0.0701, 0.8982, 0.3019], ["O", 0.7545, 0.2358, 0.4848], ["O", 0.7312, 0.5694, 0.5259], ["Sr", 0.5192, 0.4941, 0.3555], ["O", 0.2619, 0.6519, 0.2182], ["La", 0.4636, 0.8052, 0.3811], ["Sr", 0.9554, 0.0032, 0.6457], ["O", 0.8146, 0.9399, 0.8824], ["La", 0.2632, 0.7733, 0.842], ["La", 0.8891, 0.7541, 0.852], ["La", 0.1923, 0.4589, 0.4109], ["O", 0.5433, 0.2311, 0.8619], ["O", 0.3761, 0.1762, 0.7661], ["Sr", 0.592, 0.5984, 0.6102], ["O", 0.9473, 0.8818, 0.2147], ["Sr", 0.8448, 0.673, 0.7156], ["La", 0.8491, 0.5403, 0.4529], ["Sr", 0.5593, 0.7223, 0.8687], ["La", 0.6153, 0.305, 0.5382], ["La", 0.3978, 0.3011, 0.2356], ["O", 0.4173, 0.7033, 0.6615], ["O", 0.6949, 0.8115, 0.317], ["Sr", 0.204, 0.1347, 0.3388], ["Sr", 0.1752, 0.407, 0.8523], ["O", 0.9812, 0.0801, 0.3702], ["O", 0.9945, 0.9309, 0.7308], ["O", 0.9843, 0.4122, 0.3732], ["Sr", 0.8108, 0.6931, 0.2757], ["O", 0.8541, 0.7567, 0.6227], ["Sr", 0.5421, 0.7005, 0.739], ["O", 0.5617, 0.5259, 0.2556], ["O", 0.5061, 0.9149, 0.8544], ["Sr", 0.2312, 0.2964, 0.5877], ["La", 0.3086, 0.6527, 0.5844], ["O", 0.2301, 0.9865, 0.4048], ["La", 0.093, 0.7537, 0.3574], ["O", 0.6069, 0.8243, 0.5721], ["La", 0.1289, 0.1063, 0.4641], ["La", 0.9534, 0.3184, 0.5392], ["O", 0.4516, 0.929, 0.4552], ["O", 0.8455, 0.134, 0.6085], ["O", 0.4693, 0.3225, 0.595], ["O", 0.1325, 0.1802, 0.8204], ["O", 0.5501, 0.6815, 0.4234], ["La", 0.9597, 0.6311, 0.5919], ["O", 0.4205, 0.0284, 0.6678], ["O", 0.8094, 0.3899, 0.5928], ["La", 0.6354, 0.9818, 0.5086], ["La", 0.295, 0.1303, 0.8495], ["O", 0.0289, 0.5585, 0.5095], ["Sr", 0.1211, 0.4559, 0.2797], ["O", 0.3119, 0.32, 0.4087], ["Sr", 0.5235, 0.2905, 0.6802], ["O", 0.1394, 0.5672, 0.8058], ["La", 0.3093, 0.0478, 0.5873], ["O", 0.8579, 0.2538, 0.2695], ["La", 0.8799, 0.0278, 0.7823], ["La", 0.5929, 0.9622, 0.6394], ["Sr", 0.801, 0.405, 0.3238], ["O", 0.7365, 0.778, 0.7985], ["O", 0.2077, 0.8075, 0.5706], ["O", 0.3143, 0.6165, 0.9014], ["O", 0.1167, 0.4402, 0.609], ["O", 0.404, 0.5096, 0.803], ["O", 0.0995, 0.2992, 0.4806], ["O", 0.5369, 0.0676, 0.5686], ["O", 0.9245, 0.3444, 0.8877], ["O", 0.6117, 0.0786, 0.3644], ["Sr", 0.2459, 0.3057, 0.7402], ["Sr", 0.8126, 0.8321, 0.3981], ["O", 0.8324, 0.9899, 0.4705], ["O", 0.3598, 0.065, 0.225], ["O", 0.5879, 0.5279, 0.7041], ["O", 0.7695, 0.1475, 0.8127], ["Sr", 0.4928, 0.7064, 0.2597], ["O", 0.1419, 0.8973, 0.8567], ["La", 0.2232, 0.972, 0.7194], ["O", 0.0897, 0.0374, 0.5524], ["Sr", 0.8452, 0.1701, 0.407], ["O", 0.8454, 0.5835, 0.8008], ["O", 0.359, 0.1381, 0.4992], ["O", 0.3147, 0.8441, 0.7603], ["Sr", 0.8501, 0.8353, 0.532], ["O", 0.6143, 0.3856, 0.4357], ["O", 0.04, 0.3244, 0.7311], ["La", 0.4717, 0.1494, 0.4172], ["O", 0.7063, 0.9675, 0.7157], ["O", 0.8289, 0.6182, 0.3655], ["O", 0.2199, 0.1443, 0.6615], ["O", 0.6642, 0.5752, 0.8894], ["La", 0.6724, 0.1274, 0.8855], ["O", 0.9802, 0.7904, 0.4597], ["Sr", 0.5883, 0.4381, 0.8019], ["Sr", 0.1988, 0.6112, 0.7173], ["O", 0.3396, 0.5742, 0.3362], ["O", 0.7166, 0.2934, 0.7223], ["Sr", 0.8929, 0.0326, 0.2797], ["O", 0.6486, 0.9667, 0.2323], ["O", 0.9989, 0.5961, 0.6765], ["Sr", 0.5593, 0.061, 0.762], ["La", 0.5233, 0.0664, 0.2831], ["La", 0.2092, 0.8239, 0.4796], ["Sr", 0.8967, 0.3966, 0.7926], ["O", 0.2273, 0.691, 0.4148], ["H", 0.8162, 0.2123, 0.2374], ["H", 0.9052, 0.8775, 0.1826], ["H", 0.2392, 0.6118, 0.1849], ["H", 0.6443, 0.9778, 0.1964], ["H", 0.9468, 0.4209, 0.9105], ["H", 0.6435, 0.4886, 0.9056], ["H", 0.2984, 0.6445, 0.9338], ["H", 0.8821, 0.0045, 0.9063]]}, "definitions": "The barrier for holes is the channel's valence edge less the insulator's, and that for electrons is the insulator's conduction edge less the channel's. By our own rule, the glass's valence edge passes over one filled level for every 20 anions, which in oxides usually puts it 0.2 to 0.7 eV under the highest, and with nitrogen can put it further. Its conduction edge passes over up to as many empty levels that are spread over fewer than ten atoms.", "notes_on_the_results": {"why_null": "Most of this design's stacks have no gap, so charge can cross their interfaces and pin the line-up. The mean barriers are left null, as are those of each stack with no gap."}, "run_times": ["r²SCAN and HSE06 on the channel in our DFT code, 2 runs (3 to 12 atoms): 8 to 30 s each on 16 vCPUs (AMD EPYC, Intel Xeon).", "melt, quench and vibrations of the glass with PET-MAD, 6 runs (99 atoms): 923 to 1,396 s each on 4 vCPUs (AMD EPYC, Intel Xeon).", "r²SCAN relaxation of the glass in our DFT code, 6 runs (99 atoms): 155 to 805 s each on 16 vCPUs (AMD EPYC, Intel Xeon).", "levels of the glass in our DFT code, once with HSE06 and twice with dielectric-dependent PBE0, 6 runs (99 atoms): 366 to 593 s each on 16 vCPUs (AMD EPYC).", "melt and quench of the film with PET-MAD, 16 runs (120 atoms): 720 to 1,402 s each on 4 vCPUs (AMD EPYC, Intel Xeon).", "relaxation of the sheet on the film with PET-MAD and D3, 16 runs (156 atoms): 242 to 757 s each on 4 vCPUs (AMD EPYC, Intel Xeon).", "r²SCAN+rVV10 relaxation of the stack in our DFT code, 16 runs (156 atoms): 91 to 302 s each on 16 vCPUs (AMD EPYC)."]}